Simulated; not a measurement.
{"formula": "YRu2IrB", "space_group": "P4/mmm", "property": "Mössbauer parameters", "of": {"nucleus": "99Ru"}, "method": {"name": "r²SCAN", "program": "dft", "known_error": "In our tests its isomer shifts missed 11 measured ones by 0.06 mm/s on average, of a range of 1.9."}, "notes": ["The parameters are for atoms at rest. Velocities are for the γ ray of 89.4 keV. The coupling is eQVzz, for the excited level's tabulated quadrupole moment Q of +231 mb (Stone, IAEA, INDC(NDS)-0833, 2021).", "The isomer shift is against Ru metal, from the density at the nucleus by a straight line that is fitted to the measured shifts of 11 sites. Four of those are complex ions, which we calculated in salts of our own choice. We haven't compared this nucleus's calculated couplings with measured ones.", "Spin–orbit coupling is left out, which can move the gradients at and beside Ir. In our tests it moved some heavy elements' by next to nothing, and Bi's in Bi₂Se₃ by over half."], "structure": {"cell": {"a": 4.194, "c": 4.155}, "sites": [["Y", "1a", 0, 0, 0], ["Ru", "2e", 0, 0.5, 0.5], ["Ir", "1c", 0.5, 0.5, 0], ["B", "1d", 0.5, 0.5, 0.5]], "relaxed_in": "r²SCAN", "starting_structure": "a calculated one from the Alexandria database"}, "values": {"sites": {"Ru": {"isomer_shift_mm_per_s": -0.31, "quadrupole_coupling_mm_per_s": -0.67, "Vzz_1e21_V_per_m2": -8.63, "asymmetry": 0.1, "Vzz_axis": "at right angles to c (towards a neighbouring B)"}}}, "ground_state": {"method": "r²SCAN", "program": "dft", "energy_above_hull_meV_per_atom": 79, "magnetic_order": "none"}, "notes_on_the_results": {"notes": ["By Löwdin's projections, Ru's d orbitals hold 7.31 electrons, and dxy + dx²−y² − (dxz + dyz)/2 − dz² is +0.30, with z along the axis of Vzz. These counts move charge from anions to cations, so they compare only between sites with like neighbours, and to about 0.03 electron. A positive imbalance makes Vzz more positive, but uneven p orbitals, which aren't counted, often outweigh it."]}, "run_times": {"this_property": ["r²SCAN single point with electric field gradients, 2 runs (5 atoms): 23 s (2,420 k-points) and 44 s (5,200 k-points) on 4 vCPUs (Intel Xeon).", "r²SCAN single point (5 atoms, 1,152 k-points): 19 s on 4 vCPUs (Intel Xeon).", "Together these used 5.7 vCPU-minutes."]}}